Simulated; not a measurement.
{"formula": "NdTaO4", "space_group": "P2_1/c", "property": "Bader charges", "method": {"name": "r²SCAN, with Bader's analysis of the density", "program": "our DFT code", "known_error": "In our tests on ten compounds of lanthanides with 4f in the core, our DFT code's charge on the lanthanide was 0.03 to 0.08 e higher than VASP's, and no other element's differed by more."}, "notes": ["Sites are numbered by element in the order of the structure's list, and are given only where an element's atoms differ by 0.05 e or more.", "A Bader charge is not an oxidation state: in a salt it's usually smaller, and in an alloy it also counts how the atoms share the space.", "Our own script averages the atoms' charges, and gives any maximum of the density on a bond between two like atoms of a non-metal or metalloid to those atoms.", "The values leave out spin–orbit coupling.", "The remaining notes are on the crystal's structure and ground state.", "A real form can lie above another if it is made at high pressure or temperature. DFT can also misrank two forms, as r²SCAN puts rutile above anatase, and hcp Co above bcc.", "Nd is calculated as trivalent, with its 4f electrons held in the core, so their moment and levels are left out. Its PAW file is pslibrary's, regenerated with an added f projector that was set by agreement with VASP.", "The gap in r²SCAN is usually too narrow, but the 4f levels that are left out, above all Pr's and Tb's, can really lie inside a wide gap, and make the real one narrower still.", "The ground state's values with spin–orbit coupling are our DFT code's without it, plus the changes that VASP finds in r²SCAN, since our DFT code can't add it with our PAW files that hold 4f electrons in the core."], "structure": {"cell": {"a": 7.615, "b": 5.489, "c": 7.721, "beta": 99.99}, "sites": [["Nd", "4e", 0.152, 0.223, 0.3987], ["Ta", "4e", 0.3346, 0.7316, 0.1932], ["O", "4e", 0.1166, 0.5145, 0.1698], ["O", "4e", 0.1691, 0.5092, 0.6298], ["O", "4e", 0.3333, 0.6502, 0.9438], ["O", "4e", 0.4412, 0.0914, 0.7984]], "relaxed_in": "r²SCAN", "starting_structure": "a calculated one from the Materials Project"}, "values": {"mean_charges_e": {"Nd": 2.27, "Ta": 3.03, "O": -1.33}, "charges_of_unlike_sites_e": {"O1": -1.36, "O2": -1.32, "O3": -1.31, "O4": -1.31}, "mean_basin_volumes_Å3": {"Nd": 16.2, "Ta": 9.1, "O": 13.5}}, "ground_state": {"method": "r²SCAN", "program": "our DFT code", "energy_above_hull_meV_per_atom": 17, "magnetic_order_without_4f_moments": "none"}, "notes_on_the_results": {"notes": ["The remaining notes are on the crystal's structure and ground state.", "The crystal lies 17 meV per atom above another structure of this formula, one from the Materials Project in space group P2/c."]}, "run_times": {"this_property": ["Our DFT code, r²SCAN single point with Bader charges (24 atoms, 120 k-points): 18 s on 16 vCPUs (AMD EPYC)."]}}